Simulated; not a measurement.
{"formula": "Ti2CP", "space_group": "P6_3/mmc", "property": "Bader charges", "method": {"name": "r²SCAN, with Bader's analysis of the density", "program": "our DFT code", "known_error": "In our tests on over 100 crystals, our DFT code's and VASP's mean charges of an element differed by 0.01 e in the median, and by about 0.3 e at most, in perchlorates, where our DFT code's match a calculation with all the electrons."}, "notes": ["A Bader charge is not an oxidation state: in a salt it's usually smaller, and in an alloy it also counts how the atoms share the space.", "Our own script averages the atoms' charges, and gives any maximum of the density on a bond between two like atoms of a non-metal or metalloid to those atoms.", "Electrons between the atoms, as in an electride, count as an atom's unless the density has a maximum there."], "values": {"mean_charges_e": {"Ti": 1.65, "C": -1.95, "P": -1.34}, "mean_basin_volumes_Å3": {"Ti": 8.7, "C": 13.7, "P": 19.4}}, "structure": {"cell": {"a": 3.198, "c": 11.387}, "sites": [["Ti", "4f", "1/3", "2/3", 0.6021], ["C", "2a", 0, 0, 0], ["P", "2c", "1/3", "2/3", 0.25]], "relaxed_in": "r²SCAN", "starting_structure": "a calculated one, made by putting other elements into a structure from the Materials Project or the Crystallography Open Database and relaxing it with the learned potential PET-OMat"}, "ground_state": {"method": "r²SCAN", "program": "our DFT code", "energy_above_hull_meV_per_atom": 20, "magnetic_order": "none"}, "run_times": {"this_property": ["Our DFT code, r²SCAN single point with Bader charges (8 atoms, 1,280 k-points): 15 s on 4 vCPUs (AMD EPYC)."]}}